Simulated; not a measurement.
{"formula": "Sc2NbN3", "space_group": "Pnma", "property": "optical response and colour of a metal", "method": {"name": "r²SCAN", "program": "dft", "known_error": "In our tests on 21 metals, its reflectance near 633 nm missed the measured one by 4 percentage points in the median, but by 19 to 28 in copper, TiN and AuAl₂, and in an earlier test by 38 in VN."}, "notes": ["The spectrum is that of independent particles, without local fields or spin–orbit coupling. The free electrons' damping isn't calculated, but taken as 0.1 eV. The transitions between bands are smeared by 0.1 eV, and their lifetimes, which would smooth peaks and dips, are left out.", "A reflectance is a flat surface's at normal incidence, and the colour is that of its mirror reflection in daylight. They and ε are means over polarisations. The film is free-standing and has that mean ε, and the sunlight is AM1.5G. The sphere is far smaller than the wavelength, and a value for a range is a mean over photon energy. The dip is the lowest clear local minimum from 390 to 750 nm, and its place is only rough.", "The lowest plasmon is taken as the first energy at which ε₁ rises through zero with an ε₂ under 2, or under 5 if that zero is sharp. The strongest peak of energy loss can lie far higher."], "values": {"unscreened_plasma_energy_of_free_electrons_eV": 5.36, "least_unscreened_plasma_energy_over_polarisations_eV": 3.89, "polarisation_of_plasmon_and_onset": "along b", "lowest_plasmon_eV": 2.35, "interband_onset_eV": null, "width_of_clear_window_above_plasmon_eV": 0.01, "reflectance_percent": {"450 nm": 12, "550 nm": 47, "633 nm": 74, "650 nm": 76}, "permittivity_at_633_nm": {"ε1": -5.9, "ε2": 3.0}, "dip_in_reflectance": {"wavelength_nm": 460, "reflectance_percent": 12}, "interband_ε2": {"0.5 eV": 24, "0.75 eV": 24, "1 eV": 28, "1.25 eV": 12, "1.5 eV": 6.2, "2 eV": 2.5, "3 eV": 2.3, "5 eV": 7.9}, "plasmonic_quality_−ε1/ε2_at_633_nm": 2.0, "colour_CIELAB": {"L*": 75, "a*": 14, "b*": 54, "C*": 56}, "sunlight_absorbed_by_an_opaque_piece_percent": 35, "daylight_through_a_10_nm_film_percent": 75, "width_of_hyperbolic_range_eV": 0.0, "absorption_of_a_small_sphere_in_water_um2_per_um3": {"400 to 700 nm": 38, "700 to 1350 nm": 4.4}, "mean_interband_ε2_from_800_to_2500_nm": 19}, "structure": {"cell": {"a": 6.283, "b": 4.44, "c": 9.443}, "sites": [["Sc", "4c", 0.1228, 0.25, 0.2483], ["Sc", "4c", 0.1259, 0.25, 0.917], ["Nb", "4c", 0.1245, 0.25, 0.587], ["N", "4c", 0.3703, 0.25, 0.418], ["N", "4c", 0.3741, 0.25, 0.7499], ["N", "4c", 0.3766, 0.25, 0.0836]], "relaxed_in": "r²SCAN", "starting_structure": "a calculated one from the Alexandria database"}, "ground_state": {"method": "r²SCAN", "program": "dft", "energy_above_hull_meV_per_atom": 85, "magnetic_order": "none"}, "notes_on_the_results": {"notes": ["The free electrons' plasma energy is 5.36 eV (5.6 along a, 6.3 along b and 3.9 along c). The plasmon is given for light polarised along b, where the crystal conducts best. With the transitions between bands, the lowest plasmon lies at 2.35 eV, where that polarisation's ε₁ rises through zero and ε₂, with the free electrons' part, is 1.3. By axis, the lowest plasmons are: 2.51 eV along a, 2.35 eV along b and none under 8 eV (a zero at 0.65 eV is too damped) along c.", "Up to 8 eV, the mean ε₂ of the transitions between bands has a local peak of 34 at 0.9 eV. For light polarised along b, the ε₂ of the transitions between bands is already over 1 at 0.3 eV, the lowest energy that is looked at, so no onset is given. But it falls under 1 higher up. Counting only energies below 5 eV, it stays there longest from 1.78 eV, and that stretch ends at 2.35 eV. It stays under 1 from the plasmon up to 2.35 eV, which is a clear window of 0.01 eV, less than the transitions are smeared by.", "At 633 nm, depending on the polarisation, it reflects 71% along a, 80% along b and 72% along c, a contrast of 10 points by the unrounded values.", "Between 0.5 and 5 eV, a small sphere of it in water absorbs with its most prominent peak at 2.06 eV, where its cross-section for each volume is 92 μm² per μm³ and ε is −3.2 + 1.3i for the polarisation that absorbs most. The sphere's plasmon needs ε₁ near −3.5 and a small ε₂.", "From 0.65 eV to 0.89 eV, ε₁ is negative for one polarisation and positive for another, and that is the widest of several such stretches. But to count as hyperbolic it has to be larger in size than ε₂ in both, and no such range is 0.05 eV wide. Within that stretch it comes nearest at 0.76 eV, where ε is −66 + 28i along a, −67 + 15i along b and 17 + 48i along c."]}, "run_times": {"this_property": ["r²SCAN single point with independent-particle optics (24 atoms, 210 k-points, 105-point k-mesh for the optics, 250 bands, k·p interpolation between the k-points): 65 s on 16 vCPUs (Intel Xeon)."]}}